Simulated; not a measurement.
{"formula": "ZnInAlSe4", "space_group": "I-4", "property": "spin–orbit splittings at the band edges", "method": {"name": "r²SCAN with spin–orbit coupling", "program": "dft", "known_error": "In our tests on 11 semiconductors with no atom heavier than tellurium, r²SCAN's split-off energies were typically 5% under the measured ones (in Carrier and Wei, arXiv:cond-mat/0403409), while its gaps are usually too narrow, and its spin splittings have had only one test against measurement (Sakano et al., arXiv:1205.3005)."}, "notes": ["The bands, and so the gap, were made self-consistent with spin–orbit coupling, with no atom moved.", "The remaining notes are on the crystal's structure and ground state.", "The gap in r²SCAN+rVV10 is typically 20 to 30% too narrow, by our tests."], "structure": {"cell": {"a": 5.557, "c": 11.404}, "sites": [["Zn", "2a", 0, 0, 0], ["In", "2c", 0, 0.5, 0.25], ["Al", "2b", 0, 0, 0.5], ["Se", "8g", 0.2195, 0.2703, 0.6249]], "relaxed_in": "r²SCAN+rVV10", "starting_structure": "a calculated one from the Open Quantum Materials Database"}, "values": {"r²SCAN_gap_without_the_coupling_eV": 2.12, "r²SCAN_gap_with_the_coupling_eV": 2.0, "valence_top_at": "Γ", "conduction_bottom_at": "Γ", "valence_split_off_energy_eV": 0.36, "valence_spin_splitting_meV": 0, "valence_spin_splitting_coefficient_α_eV_Å": 0.05, "conduction_spin_splitting_meV": 0, "conduction_spin_splitting_coefficient_α_eV_Å": 0.07}, "ground_state": {"method": "r²SCAN+rVV10", "program": "dft", "energy_above_hull_meV_per_atom": 2, "magnetic_order": "none"}, "notes_on_the_results": {"notes": ["Without the coupling, the valence edge at Γ has three levels within 60 meV. With it, the second pair of levels there lies 36 meV lower than the first, and the third 382 meV lower. That fits one threefold level which the crystal field has split, with a split-off energy of 360 meV, though the levels' orbitals weren't examined.", "Without the coupling, the conduction edge isn't a threefold level that lies clear of the other bands, so it gets no split-off energy.", "Spins at the valence edge: the band's two branches lie within 1 meV of each other. Near Γ they part by 2αk, with a linear coefficient α of 0.05 eV Å across [0 0 1] and next to nothing along it. The two branches carry next to no spin.", "Spins at the conduction edge: the band's two branches lie within 1 meV of each other. Near Γ they part by 2αk, with a linear coefficient α of 0.07 eV Å across [0 0 1] and next to nothing along it. The spins turn the opposite way to k as k goes round the point, in Dresselhaus's pattern. Their component along any one axis makes up at most 50% of their squared length, with each direction of k weighted by its splitting squared. Rashba's pattern makes up 0% of the spins' squared length, with the same weights."]}, "run_times": {"this_property": ["r²SCAN single point, 2 runs (7 atoms): 6 s (4×4×4 k-mesh) and 15 s (245 k-points) on 4 vCPUs (AMD EPYC).", "r²SCAN single point with band energies, 2 runs (7 atoms, 4×4×4 k-mesh): 8 s (bands at 3 k-points) and 15 s (bands at 49 k-points) on 4 vCPUs (AMD EPYC).", "r²SCAN+SOC single point with band energies (7 atoms, 4×4×4 k-mesh, with a search for the band edges over many further k-points): 15 s on 16 vCPUs (AMD EPYC).", "Together these used 6.9 vCPU-minutes."]}}